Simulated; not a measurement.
{"title": "Si₂H₆(g) + H* → Si₂H₅* + H₂(g), at a surface Si atom on H-covered Si(001)-2×1", "sort": "exchange with a surface group", "process": "epitaxy on Si from the vapour, or its doping, pretreatment or contamination", "equation": "Si₂H₆(g) + H* → Si₂H₅* + H₂(g)", "surface": "H-covered Si(001)-2×1: rows of dimers, eight to a cell. Each dangling bond bears H. The site is a surface Si atom. In the equation, * marks a group on the surface.", "molecules": ["disilane"], "series": [{"series": "exchange with a surface group, as the reaction changes (crystal: Si; face: (001)-2×1; cover of the other sites: H; at a surface Si atom)", "what_changes": "the reaction", "here": "Si₂H₆(g) + H* → Si₂H₅* + H₂(g)"}, {"series": "exchange with a surface group, as the crystal changes (reaction: Si₂H₆(g) + H* → Si₂H₅* + H₂(g); face: (001)-2×1; cover of the other sites: H)", "what_changes": "the crystal", "here": "Si, at a surface Si atom"}, {"series": "exchange with a surface group, as the face changes (reaction: Si₂H₆(g) + H* → Si₂H₅* + H₂(g); crystal: Si; cover of the other sites: H)", "what_changes": "the face", "here": "(001)-2×1, at a surface Si atom"}, {"series": "exchange with a surface group, as the site's atoms change (reaction: Si₂H₆(g) + H* → Si₂H₅* + H₂(g); crystal: Si; face: (001)-2×1; cover of the other sites: H)", "what_changes": "the site's atoms", "here": "at a surface Si atom"}], "method": {"slab": "The slab has 7 atomic layers, and was built at the bulk's r²SCAN+rVV10 lattice constants. Its lowest two layers are held, as is the underside's ending of H. The top's reconstruction and cover were chosen, and weren't tested against others. For this record DFT relaxed all but the 64 held atoms of the slab's 160 (Si₁₁₂H₄₈), in a periodic cell of 15.37 by 15.37 Å at 90° (2.36 nm²) that is 32.5 Å high.", "dft": "Plane-wave PAW DFT in our DFT code, with a cutoff of 510 eV (around which the plane waves fade out), the single k-point (0.25, 0.25), Gaussian smearing of 0.02 eV and a dipole correction. Each gas is one molecule in a box, at the same cutoff. Structures were converged on r²SCAN+rVV10's own forces, to 0.03 eV/Å unless a doubt says otherwise, by our optimiser, in which a learned potential only chooses the next point. Each energy is then a single point with a search for lower electronic states, magnetic ones included. The values in HSE06-D3(BJ), rev-vdW-DF2, RPBE and ωB97M-V are such single points on r²SCAN+rVV10's structures, and not those methods' own minima or saddles. RPBE has no dispersion term, so can put a state that dispersion binds, as it does a large adsorbed molecule, far too high.", "search": "Paths were searched with the potential PET-MAD (PET-MAD-S 1.6, learned from r²SCAN without spin), with D3(BJ) added. From 2 choices of reacting atoms it relaxed 112 poses with the bonds half made, tried to climb from 16 of them to saddles, and drove the bonds from 10 other starts, and found 14 paths, repeats included. The choices were of these sorts: the two bonds swap partners; the molecule's Si atom gives one of its own H atoms to the leaving group, and takes the surface's. 4 of the lowest paths were then tried in DFT. The record gives one that runs downhill from the gas if there is one, and otherwise the lowest, preferring those without side reactions. Each saddle has a negative curvature in DFT, and was followed down on both sides. A lower path, or another reaction altogether, may exist. Any barrier between the gas and the path's start wasn't searched for in DFT.", "clusters": "A value “on a cluster” is the slab's in ωB97M-V, plus the named method's less ωB97M-V's on H16Si6, which is cut from each structure around the reacting atoms, with H on its 8 cut bonds. A gas is its own cluster. Those runs are our DFT code's, all-electron and scalar-relativistic, with the functionals in x2c-TZVPPall with added diffuse functions, and with no counterpoise correction. CCSD(T) is on restricted Hartree–Fock orbitals, with a frozen core and frozen natural orbitals, in x2c-TZVPPall, and MP2 adds the step to x2c-QZVPPall with diffuse functions, without extrapolating. Whatever the cluster leaves out, such as most of a molecule's binding by dispersion, stays the hybrid's. As a test of the cut, the change from r²SCAN+rVV10 to ωB97M-V in the barrier differs by 0.03 eV between cluster and slab, or 1% of that value.", "zero_point_terms": "They are harmonic, from the vibrations of 14 atoms at and around the reacting bonds, with all the others held. Each is for r²SCAN+rVV10's own states, and needn't suit a method whose value is between others.", "warnings": "The optimiser's points go through the program's interface for dynamics, which can warn of a trajectory's energy whenever the search jumps to an unrelated structure. A real change of electronic state at a given structure shows against its single point, and is then listed as a doubt."}, "known_errors": ["This sort of step hasn't been checked against measurements. Where 17 of our saddles' energies from the gas were set against experiments, mostly for small molecules on silicon and metals, r²SCAN+rVV10 was off by 0.38 eV on average (70% of their mean size), and too low in 16. On the same structures the error was 0.30 eV (55%) in rev-vdW-DF2, 0.28 eV (51%) in RPBE.", "In 94 random steps of this kind, a second search with two to four times the tries found a path more than 0.1 eV lower, or one with no barrier, in 6, where barriers averaged 1.0 eV. Six slower ones hadn't ended, and neither search can find a mechanism that wasn't among its routes.", "On our structures, mostly of non-metals, VASP's single points repeated 133 of r²SCAN+rVV10's barriers to 0.008 eV on average (1% of their mean size), and 159 reaction energies to 0.012 eV (1%). A finer k-mesh moved such values by under 0.01 eV on average (under 1%), and by 0.17 eV at most.", "Energies are electronic ones, extrapolated to no smearing, with no zero-point, thermal or entropy terms and no spin–orbit coupling. They hold for this slab and coverage, and the slab's size wasn't varied for this case."], "reacting_bonds": {"site_and_mechanism": "the molecule's Si atom gives one of its own H atoms to the leaving group, and takes the surface's", "bonds_to_form": ["Si162–Si11", "Si162–H159", "H164–H163"], "bonds_to_break": ["Si162–H163", "Si162–H164", "Si11–H159"]}, "outcome": "One saddle was found on the path.", "values": [{"quantity": "barrier", "definition": "The energy of the saddle less that of the adsorbed complex. The path itself starts 0.06 eV above the latter, and no barrier between those two was calculated.", "eV": {"r²SCAN+rVV10": 2.18, "CCSD(T) on a cluster": 2.4, "HSE06-D3(BJ)": 2.25, "rev-vdW-DF2": 2.08, "RPBE": 1.91, "ωB97M-V": 2.33}, "agreement": "The slab's 4 methods with dispersion span 0.25 eV, or 11% of r²SCAN+rVV10's value.", "zero_point_term_to_add_eV": {"r²SCAN+rVV10": -0.12}}, {"quantity": "saddle's energy from the gas", "definition": "The energy of the saddle less that of the reactants apart. It's negative where the saddle lies below the gas's level.", "eV": {"r²SCAN+rVV10": 1.84, "CCSD(T) on a cluster": 1.92, "HSE06-D3(BJ)": 1.72, "rev-vdW-DF2": 1.73, "RPBE": 2.3, "ωB97M-V": 1.84}, "agreement": "The slab's 4 methods with dispersion agree on the sign, and span 0.12 eV, or 7% of r²SCAN+rVV10's value. RPBE, without dispersion, has the same sign as r²SCAN+rVV10.", "zero_point_term_to_add_eV": {"r²SCAN+rVV10": -0.07}}, {"quantity": "reverse barrier", "definition": "The energy of the saddle less that of the path's end.", "eV": {"r²SCAN+rVV10": 2.19, "CCSD(T) on a cluster": 2.34, "HSE06-D3(BJ)": 2.28, "rev-vdW-DF2": 2.14, "RPBE": 2.05, "ωB97M-V": 2.21}, "agreement": "The slab's 4 methods with dispersion span 0.14 eV, or 6% of r²SCAN+rVV10's value.", "zero_point_term_to_add_eV": {"r²SCAN+rVV10": -0.03}}, {"quantity": "largest rise", "definition": "Each method's own largest rise from one state to a later one, between the reactants and the products, among the states that it calculated. In r²SCAN+rVV10 it's from the adsorbed complex to the saddle.", "eV": {"r²SCAN+rVV10": 2.18, "CCSD(T) on a cluster": 2.4, "HSE06-D3(BJ)": 2.25, "rev-vdW-DF2": 2.08, "RPBE": 2.3, "ωB97M-V": 2.33}, "agreement": "The slab's 4 methods with dispersion span 0.25 eV, or 11% of r²SCAN+rVV10's value.", "zero_point_term_to_add_eV": {"r²SCAN+rVV10": -0.12}}, {"quantity": "adsorption energy", "definition": "The energy of the adsorbed complex less that of the reactants apart. It's negative where the gas binds, before it reacts. Only places near the reacting sites were searched.", "eV": {"r²SCAN+rVV10": -0.34, "CCSD(T) on a cluster": -0.47, "HSE06-D3(BJ)": -0.53, "rev-vdW-DF2": -0.35, "RPBE": 0.39, "ωB97M-V": -0.49}, "agreement": "The slab's 4 methods with dispersion agree on the sign, and span 0.19 eV, or 56% of r²SCAN+rVV10's value. RPBE, without dispersion, has the opposite sign to r²SCAN+rVV10.", "zero_point_term_to_add_eV": {"r²SCAN+rVV10": 0.04}}, {"quantity": "reaction energy", "definition": "The energy of the products apart less that of the reactants apart. It's negative where the step releases energy. The surface after was relaxed from this path's end, and may not be in its lowest form.", "eV": {"r²SCAN+rVV10": -0.3, "CCSD(T) on a cluster": -0.34, "HSE06-D3(BJ)": -0.49, "rev-vdW-DF2": -0.36, "RPBE": 0.18, "ωB97M-V": -0.29}, "agreement": "The slab's 4 methods with dispersion agree on the sign, and span 0.20 eV, or 67% of r²SCAN+rVV10's value. RPBE, without dispersion, has the opposite sign to r²SCAN+rVV10.", "zero_point_term_to_add_eV": {"r²SCAN+rVV10": -0.1}}, {"quantity": "reaction energy before anything leaves", "definition": "The energy of the path's end less that of the reactants apart.", "eV": {"r²SCAN+rVV10": -0.35, "CCSD(T) on a cluster": -0.42, "HSE06-D3(BJ)": -0.57, "rev-vdW-DF2": -0.41, "RPBE": 0.25, "ωB97M-V": -0.37}, "agreement": "The slab's 4 methods with dispersion agree on the sign, and span 0.22 eV, or 63% of r²SCAN+rVV10's value. RPBE, without dispersion, has the opposite sign to r²SCAN+rVV10.", "zero_point_term_to_add_eV": {"r²SCAN+rVV10": -0.04}}, {"quantity": "desorption energy of what leaves", "definition": "The energy of the products apart less that of the path's end. It includes the surface's relaxation afterwards, and no barrier to it was searched for.", "eV": {"r²SCAN+rVV10": 0.05, "CCSD(T) on a cluster": 0.08, "HSE06-D3(BJ)": 0.08, "rev-vdW-DF2": 0.05, "RPBE": -0.08, "ωB97M-V": 0.08}, "agreement": "The slab's 4 methods with dispersion agree on the sign, and span 0.03 eV. RPBE, without dispersion, has the opposite sign to r²SCAN+rVV10.", "zero_point_term_to_add_eV": {"r²SCAN+rVV10": -0.06}}], "rate_constants": {"about": "log₁₀ of rates in s⁻¹ over one saddle at one site, by harmonic transition-state theory. Each takes its method's energies, and r²SCAN+rVV10's quantum vibrations of the atoms that the zero-point terms cover, with those under 50 cm⁻¹ raised to that. The spread is that of the methods with dispersion. It isn't the whole error, since tunnelling, other paths, anharmonic motion and the other atoms' entropy are left out. None is given where a barrier is too low for the theory, or from a molecule that the method binds by under 3kT. They haven't been checked against measurements, and aren't rates of growth or etching.", "tables": [{"of": "From the gas over the saddle. It's for a free site and an ideal gas at 1 Torr, and holds while adsorbed molecules mostly desorb again. None is given where they would mostly fill the site.", "rates": [{"celsius": 400, "log10_per_second": {"r²SCAN+rVV10": -10.4, "CCSD(T) on a cluster": -11.0, "HSE06-D3(BJ)": -9.4, "rev-vdW-DF2": -9.5, "RPBE": -13.8, "ωB97M-V": -10.3}, "spread_in_decades": 1.6}, {"celsius": 600, "log10_per_second": {"r²SCAN+rVV10": -7.1, "CCSD(T) on a cluster": -7.6, "HSE06-D3(BJ)": -6.4, "rev-vdW-DF2": -6.4, "RPBE": -9.7, "ωB97M-V": -7.1}, "spread_in_decades": 1.2}, {"celsius": 800, "log10_per_second": {"r²SCAN+rVV10": -5.0, "CCSD(T) on a cluster": -5.4, "HSE06-D3(BJ)": -4.4, "rev-vdW-DF2": -4.5, "RPBE": -7.1, "ωB97M-V": -5.0}, "spread_in_decades": 1.0}, {"celsius": 1000, "log10_per_second": {"r²SCAN+rVV10": -3.5, "CCSD(T) on a cluster": -3.8, "HSE06-D3(BJ)": -3.0, "rev-vdW-DF2": -3.1, "RPBE": -5.3, "ωB97M-V": -3.5}, "spread_in_decades": 0.8}]}, {"of": "From the adsorbed complex over the saddle. The molecule can desorb instead, so this doesn't rank gases by how readily they react.", "rates": [{"celsius": 400, "log10_per_second": {"r²SCAN+rVV10": -1.9, "CCSD(T) on a cluster": -3.5, "HSE06-D3(BJ)": -2.4, "rev-vdW-DF2": -1.2, "RPBE": null, "ωB97M-V": -3.0}, "spread_in_decades": 2.3}, {"celsius": 600, "log10_per_second": {"r²SCAN+rVV10": 1.8, "CCSD(T) on a cluster": 0.5, "HSE06-D3(BJ)": 1.4, "rev-vdW-DF2": 2.3, "RPBE": null, "ωB97M-V": 0.9}, "spread_in_decades": 1.8}, {"celsius": 800, "log10_per_second": {"r²SCAN+rVV10": 4.0, "CCSD(T) on a cluster": 3.0, "HSE06-D3(BJ)": 3.7, "rev-vdW-DF2": 4.5, "RPBE": null, "ωB97M-V": 3.3}, "spread_in_decades": 1.5}, {"celsius": 1000, "log10_per_second": {"r²SCAN+rVV10": null, "CCSD(T) on a cluster": 4.8, "HSE06-D3(BJ)": 5.4, "rev-vdW-DF2": null, "RPBE": null, "ωB97M-V": 5.0}}]}]}, "states": {"about": "All of these are r²SCAN+rVV10's, unless a key names another method. An atom's number is its place in the cell, and a bonded neighbour is any atom within about 1.3 times the sum of the covalent radii, which at a saddle can be a mere contact. Energies count from the surface before the step, with any arriving gas far away. An imaginary wavenumber is from DFT's curvature along a direction that the optimiser's model gave, so its size is a lower limit. Stiff vibrations are the harmonic ones above 1300 cm⁻¹, of the atoms around the reacting bonds alone. Bader's charges are left out where their basins were doubtful, and on a slab with covalent bonds between like atoms, where their signs can mislead. Löwdin's are on another scale, and are too positive by the electrons that their orbitals miss, as their mean shows. A slab's gap and edges are those of the whole thin slab at its k-points, surface states and underside included, so they aren't the material's own. Those points omit Γ, so they can overstate even the slab's gap, and serve only to compare states. Where a molecule has no bound empty level, its LUMO is a state of its box. The dipole is the whole cell's, and is positive where its positive end is on top.", "in_order": [{"state": "the surface before the step", "is": "a minimum", "lengths_Å": {"Si11–H159": 1.49}, "stiff_vibrations_per_cm": [2154, 2160], "bonded_neighbours_Å": {"Si11": "H159 1.49, Si23 2.36, Si27 2.36, Si12 2.41", "H159": "Si11 1.49"}, "loewdin_charges_e": {"Si11": 0.15, "H159": -0.04, "mean of all atoms": 0.04}, "gap_eV": {"r²SCAN+rVV10": 1.98, "HSE06-D3(BJ)": 2.43}, "band_edges_from_the_vacuum_eV": {"r²SCAN+rVV10": {"highest_filled": -5.37, "lowest_empty": -3.4}, "HSE06-D3(BJ)": {"highest_filled": -5.62, "lowest_empty": -3.19}}, "dipole_e_Å": 0.21}, {"state": "the arriving gas", "is": "a molecule of Si₂H₆", "lengths_Å": {"H164–H163": 2.41, "Si162–H163": 1.48, "Si162–H164": 1.48}, "stiff_vibrations_per_cm": [2209, 2214, 2215, 2216, 2224, 2225], "bonded_neighbours_Å": {"Si162": "H165 1.48, H164 1.48, H163 1.48, Si161 2.34", "H163": "Si162 1.48", "H164": "Si162 1.48"}, "loewdin_charges_e": {"Si162": 0.4, "H163": -0.07, "H164": -0.07, "mean of all atoms": 0.05}, "homo_lumo_gap_eV": {"r²SCAN+rVV10": 7.19, "HSE06-D3(BJ)": 7.45}}, {"state": "the adsorbed complex", "is": "a minimum off the path, the lowest that was found with the gas whole, which may lie at another site", "energy_eV": -0.34, "lengths_Å": {"H164–H163": 2.41, "Si162–H163": 1.49, "Si162–H164": 1.49, "Si161–H159": 2.81, "Si162–H159": 2.82}, "stiff_vibrations_per_cm": [2145, 2159, 2184, 2194, 2203, 2208, 2211, 2216], "bonded_neighbours_Å": {"H159": "Si11 1.49", "Si161": "H167 1.49, H168 1.49, H166 1.49, Si162 2.35", "Si162": "H164 1.49, H163 1.49, H165 1.49, Si161 2.35", "H163": "Si162 1.49", "H164": "Si162 1.49"}, "loewdin_charges_e": {"H159": -0.07, "Si161": 0.37, "Si162": 0.37, "H163": -0.06, "H164": -0.06, "mean of all atoms": 0.04}, "gap_eV": {"r²SCAN+rVV10": 1.97, "HSE06-D3(BJ)": 2.43}, "dipole_e_Å": 0.19}, {"state": "the path's start", "is": "a minimum", "energy_eV": -0.28, "lengths_Å": {"Si162–Si11": 4.15, "Si162–H159": 2.93, "H164–H163": 2.41, "Si162–H163": 1.49, "Si162–H164": 1.49, "Si11–H159": 1.49}}, {"state": "the saddle", "is": "a saddle", "energy_eV": 1.84, "lengths_Å": {"Si162–Si11": 3.76, "Si162–H159": 2.68, "H164–H163": 1.09, "Si162–H163": 1.64, "Si162–H164": 1.55, "Si11–H159": 1.5}, "angles_deg": {"H163–Si162–Si11": 155, "H164–Si162–Si11": 163, "H159–Si11–Si162": 35, "H163–Si162–H159": 138, "H164–Si162–H159": 178, "Si11–H159–Si162": 126, "Si162–H163–H164": 66, "Si162–H164–H163": 75}, "imaginary_wavenumber_per_cm": 872, "stiff_vibrations_per_cm": [1729, 2024, 2138, 2157, 2164, 2170, 2205, 2214], "bonded_neighbours_Å": {"Si11": "H159 1.50, Si27 2.35, Si23 2.36, Si12 2.41", "H159": "Si11 1.50", "Si162": "H165 1.49, H164 1.55, H163 1.64, Si161 2.34", "H163": "Si162 1.64", "H164": "Si162 1.55"}, "loewdin_charges_e": {"Si11": 0.15, "H159": -0.07, "Si162": 0.03, "H163": 0.12, "H164": 0.08, "mean of all atoms": 0.04}, "gap_eV": {"r²SCAN+rVV10": 1.97, "HSE06-D3(BJ)": 2.42}, "dipole_e_Å": 0.29}, {"state": "the path's end", "is": "a minimum", "energy_eV": -0.35, "lengths_Å": {"Si162–Si11": 2.35, "Si162–H159": 1.49, "H164–H163": 0.74, "Si162–H163": 3.41, "Si162–H164": 3.5, "Si11–H159": 3.1}, "stiff_vibrations_per_cm": [2155, 2163, 2193, 2201, 2210, 2217, 4389], "bonded_neighbours_Å": {"Si11": "Si162 2.35, Si27 2.36, Si23 2.36, Si12 2.41", "H159": "Si162 1.49", "Si162": "H165 1.49, H159 1.49, Si161 2.34, Si11 2.35", "H163": "H164 0.74", "H164": "H163 0.74"}, "loewdin_charges_e": {"Si11": 0.01, "H159": -0.06, "Si162": 0.24, "H163": 0.03, "H164": 0.03, "mean of all atoms": 0.04}, "gap_eV": {"r²SCAN+rVV10": 1.97, "HSE06-D3(BJ)": 2.43}, "dipole_e_Å": 0.23}, {"state": "the surface after the step", "is": "a minimum", "lengths_Å": {"Si162–Si11": 2.35, "Si162–H159": 1.49, "Si11–H159": 3.11}, "stiff_vibrations_per_cm": [2156, 2168, 2189, 2202, 2210, 2220], "bonded_neighbours_Å": {"Si11": "Si162 2.35, Si27 2.36, Si23 2.36, Si12 2.41", "H159": "Si162 1.49", "Si162": "H165 1.49, H159 1.49, Si161 2.34, Si11 2.35"}, "loewdin_charges_e": {"Si11": 0.01, "H159": -0.07, "Si162": 0.25, "mean of all atoms": 0.04}, "gap_eV": {"r²SCAN+rVV10": 1.97, "HSE06-D3(BJ)": 2.43}, "band_edges_from_the_vacuum_eV": {"r²SCAN+rVV10": {"highest_filled": -5.36, "lowest_empty": -3.39}, "HSE06-D3(BJ)": {"highest_filled": -5.61, "lowest_empty": -3.18}}, "dipole_e_Å": 0.22}, {"state": "the leaving gas", "is": "a molecule of H₂", "lengths_Å": {"H164–H163": 0.74}, "stiff_vibrations_per_cm": [4432], "bonded_neighbours_Å": {"H163": "H164 0.74", "H164": "H163 0.74"}, "loewdin_charges_e": {"H163": 0.04, "H164": 0.04, "mean of all atoms": 0.04}, "homo_lumo_gap_eV": {"r²SCAN+rVV10": 10.91, "HSE06-D3(BJ)": 11.49}}]}, "structures": {"about": "Positions in Å of the reacting groups and the atoms that hold them, with the vacuum along +z. The slab is periodic in its plane, so two bonded atoms may be printed a cell apart. The minima and saddles are r²SCAN+rVV10's.", "the path's start": "Si11 8.41 7.70 14.98; Si12 10.81 7.69 14.99; Si23 7.79 5.76 13.78; Si27 7.80 9.61 13.76; H159 7.86 7.74 16.37; Si161 5.96 5.39 17.86; Si162 7.99 6.09 18.79; H163 8.17 5.44 20.11; H164 9.14 5.73 17.92; H165 8.00 7.57 18.99; H166 5.85 5.76 16.42; H167 5.82 3.92 17.99; H168 4.83 6.03 18.59", "the saddle": "Si11 8.41 7.71 14.97; Si12 10.81 7.69 14.99; Si23 7.79 5.76 13.79; Si27 7.80 9.62 13.74; H159 7.85 7.79 16.35; Si161 6.14 5.60 17.89; Si162 8.38 6.11 18.37; H163 7.69 5.62 19.78; H164 8.67 5.18 19.58; H165 8.43 7.44 19.04; H166 5.93 5.74 16.42; H167 5.89 4.19 18.26; H168 5.13 6.47 18.55", "the path's end": "Si11 8.38 7.71 15.00; Si12 10.80 7.70 14.99; Si23 7.79 5.77 13.78; Si27 7.81 9.61 13.73; H159 6.28 9.07 16.84; Si161 6.09 6.08 17.74; Si162 7.28 7.98 17.06; H163 9.47 5.58 18.09; H164 10.04 5.96 17.80; H165 8.21 8.45 18.13; H166 5.56 5.40 16.53; H167 6.95 5.12 18.48; H168 4.95 6.46 18.60"}, "run_times": ["relaxations with the learned potential PET-MAD and D3(BJ) (160 atoms): 26 s on 8 vCPUs (AMD EPYC).", "search for the step's paths with the learned potential PET-MAD and D3(BJ) (168 atoms): 5,392 s on 16 vCPUs (AMD EPYC).", "r²SCAN+rVV10 relaxation in our DFT code, with the learned potential PET-MAD choosing the steps, 5 runs (160 to 168 atoms): 53 to 88 s each on 16 vCPUs (AMD EPYC).", "r²SCAN+rVV10 single point in our DFT code, with a search for lower electronic states, 8 runs (160 to 168 atoms): 112 to 173 s each on 16 vCPUs (AMD EPYC).", "r²SCAN+rVV10 relaxation of a molecule in our DFT code, with the learned potential PET-MAD choosing the steps, 2 runs (2 to 8 atoms): 16 s each on 8 vCPUs (AMD EPYC).", "r²SCAN+rVV10 single point of a molecule in our DFT code, with a search for lower electronic states, 2 runs (2 to 8 atoms): 16 to 25 s each on 8 vCPUs (AMD EPYC).", "r²SCAN+rVV10 search for saddles and their ends in our DFT code, with the learned potential PET-MAD choosing the steps (168 atoms): 1,335 s on 16 vCPUs (AMD EPYC).", "rev-vdW-DF2 single point of a molecule in our DFT code, with a search for lower electronic states, 2 runs (2 to 8 atoms): 9 to 11 s each on 8 vCPUs (AMD EPYC).", "RPBE single point of a molecule in our DFT code, with a search for lower electronic states, 2 runs (2 to 8 atoms): 6 s each on 8 vCPUs (AMD EPYC).", "HSE06-D3(BJ) single point of a molecule in our DFT code, with a search for lower electronic states, 2 runs (2 to 8 atoms): 11 to 13 s each on 8 vCPUs (AMD EPYC).", "ωB97M-V single point of a molecule in our DFT code, with a search for lower electronic states, 2 runs (2 to 8 atoms): 28 to 54 s each on 8 vCPUs (AMD EPYC).", "rev-vdW-DF2 single point in our DFT code, with a search for lower electronic states (160 atoms): 112 s on 16 vCPUs (AMD EPYC).", "RPBE single point in our DFT code, with a search for lower electronic states (160 atoms): 61 s on 16 vCPUs (AMD EPYC).", "HSE06-D3(BJ) single point in our DFT code, with a search for lower electronic states (160 atoms): 22 s on one H100.", "ωB97M-V single point in our DFT code, with a search for lower electronic states (160 atoms): 87 s on one H200.", "rev-vdW-DF2 single points on 4 structures in our DFT code, with a search for lower electronic states (168 atoms): 317 s on 16 vCPUs (AMD EPYC).", "RPBE single points on 4 structures in our DFT code, with a search for lower electronic states (168 atoms): 372 s on 16 vCPUs (AMD EPYC).", "HSE06-D3(BJ) single points on 4 structures in our DFT code, with a search for lower electronic states (168 atoms): 78 s on one H200.", "ωB97M-V single points on 4 structures in our DFT code, with a search for lower electronic states (168 atoms): 378 s on one H200.", "r²SCAN+rVV10 force constants by finite differences in our DFT code, 5 runs (160 to 168 atoms): 568 to 1,666 s each on 16 vCPUs (AMD EPYC).", "r²SCAN+rVV10 force constants by finite differences in our DFT code, 2 runs (2 to 8 atoms): 22 to 80 s each on 8 vCPUs (AMD EPYC).", "single points of a molecule or a capped cluster in HSE06-D3(BJ), ωB97M-V, r²SCAN+rVV10, in a triple-zeta basis, in our DFT code, 7 runs (2 to 22 atoms): 4 to 40 s each on 8 vCPUs (AMD EPYC, Intel Xeon).", "CCSD(T) of a molecule or a capped cluster in a triple-zeta basis, with MP2 in a quadruple-zeta one, in our DFT code, 3 runs (2 to 14 atoms): 4 to 53 s each on 8 vCPUs (AMD EPYC, Intel Xeon).", "CCSD(T) of a molecule or a capped cluster in a triple-zeta basis, with MP2 in a quadruple-zeta one, in our DFT code, 4 runs (20 to 22 atoms): 67 to 142 s each on 16 vCPUs (AMD EPYC)."]}